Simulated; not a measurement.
{"material": "amorphous Sb₂₁Ge₁₀Te₅₉Se₁₀", "family": "infrared chalcogenide glasses", "design": {"base": "Te", "second": "Se", "second_percent": 10, "third": "Ge", "third_percent": 10, "fourth": "Sb", "fourth_percent": 21}, "nominal_atomic_percent": {"Ge": 10.0, "Sb": 21.0, "Se": 10.0, "Te": 59.0}, "method": "One cell of this glass, which learned potentials quenched from the melt and DFT then relaxed. One cell's values scatter about the glass's. The melts were cooled under a load, which was chosen to bring six trial glasses near their measured densities. So fast a quench leaves more disorder than a real glass has, and the composition may really crystallise or unmix. VASP then calculated the cells in r²SCAN+rVV10 at one k-point, without spin. A cell counts as relaxed if no force is over 0.15 eV/Å. A learned potential proposes how the ions follow a strain or a field, and directions in which it slides are pinned. That can leave one cell's modulus a fifth too high. The moduli are Voigt's averages, an upper bound. Neighbours are counted within 0.4 Å of the sum of their covalent radii but not across four-membered rings, and their means are over the atoms. The mean bond length averages each kind of bond's median. The formation energy is from the elements' crystals and molecules, whose runs had their own cutoff and k-meshes, with no correction. The electrons' responses are plain r²SCAN's. The spectrum is of independent electrons on a finer mesh, with the empty bands raised by HSE06's shift. Tauc's line is fitted where α is 100,000 to 400,000 per cm. The index is at 1550 nm, from that spectrum alone. The index leaves out the defects' absorption, below the Tauc gap or under 0.25 eV in r²SCAN. A nearly gapless cell's index can be a fifth from the others'.", "check_against_measurements": {"summary": "Against measurements on chalcogenide films and glasses, this method's mean error, and its root-mean-square error in a change, were: density 3% low and 4% (32 cases, and 1 with no value); Young's modulus 14% low and 20% (32 cases); index 7% high and 11% (18 cases); dielectric constant κ 4% high and 24% (8 cases, and 2 with no value); Tauc gap 22% low and 29% (27 cases). Over amorphous materials of all sorts, they were 1% high and 2% for 50 bond lengths, and 1% high and 13% for 53 coordination numbers. Between like materials the Tauc gap did no better than predicting no change. There were too few cases to judge dielectric constant κ. No formation energy or thermal conductivity was compared.", "properties": {"density": {"bar": "met", "least_change_taken_as_resolved": "10%"}, "Young's modulus": {"bar": "missed, with an error in a change of 20%, against a bar of 13% and 44% for predicting no change", "least_change_taken_as_resolved": "22%"}, "refractive index": {"bar": "missed, with an error in a change of 11%, against a bar of 3.5% and 22% for predicting no change", "least_change_taken_as_resolved": "13%"}, "mean bond length": {"bar": "missed, with an error in a change of 2.7% among films, against a bar of 2% and 22% for predicting no change", "least_change_taken_as_resolved": "4%"}, "mean coordination number": {"bar": "missed, with an error in a change of 13% (15% among films), against a bar of 10% and 69% for predicting no change", "least_change_taken_as_resolved": "17%"}}, "failed": {"Tauc gap, between like materials": "an error in a change of 29%, against a bar of 9% and 24% for predicting no change"}}, "atoms_in_the_cell": {"Ge": 10, "Sb": 20, "Se": 10, "Te": 58}, "density_g_per_cm3": 5.553, "youngs_modulus_gpa": 17.288, "mean_coordination": 2.653, "mean_bond_length_angstrom": 2.781, "formation_energy_ev_per_atom": -0.0, "bulk_modulus_gpa": 17.79, "shear_modulus_gpa": 6.46, "failures": [], "structure_from_the_learned_potential": {"cubic_cell_side_angstrom": 14.923, "positions_angstrom": {"Ge": [[4.227, 6.797, 1.869], [4.304, 4.835, 13.532], [3.518, 13.316, 12.678], [5.221, 8.038, 9.386], [10.569, 5.728, 14.125], [13.359, 12.882, 2.273], [4.746, 12.627, 4.273], [10.108, 5.031, 1.54], [1.187, 5.58, 0.493], [1.242, 14.568, 0.486]], "Sb": [[14.676, 12.667, 11.072], [11.824, 5.387, 7.573], [8.382, 2.271, 3.103], [7.978, 2.936, 14.086], [9.579, 4.218, 10.896], [7.023, 0.282, 6.444], [8.623, 12.579, 3.562], [13.297, 7.117, 4.213], [13.754, 5.469, 11.247], [2.876, 2.932, 8.521], [7.604, 12.086, 9.726], [14.495, 2.164, 2.589], [14.152, 0.973, 8.34], [8.06, 8.366, 6.919], [10.843, 9.834, 2.395], [1.05, 10.406, 5.007], [0.704, 7.965, 7.98], [8.482, 8.25, 11.469], [5.28, 1.764, 11.816], [11.341, 12.768, 9.127]], "Se": [[7.838, 1.497, 11.731], [5.359, 14.27, 13.759], [8.371, 6.228, 13.289], [2.728, 5.011, 2.227], [8.515, 14.223, 8.618], [5.011, 6.881, 14.526], [5.85, 12.852, 6.357], [13.273, 10.937, 9.661], [1.668, 14.766, 13.07], [7.789, 4.581, 1.568]], "Te": [[1.586, 1.607, 6.278], [5.755, 14.203, 2.453], [0.369, 3.765, 4.965], [9.482, 14.885, 4.917], [12.551, 7.394, 14.458], [0.938, 1.768, 10.378], [13.485, 11.648, 13.562], [11.255, 6.633, 10.452], [12.266, 8.119, 6.631], [2.179, 13.278, 4.256], [5.476, 9.567, 7.266], [2.178, 10.644, 10.88], [1.765, 4.362, 13.203], [3.618, 13.108, 10.059], [4.84, 0.908, 8.902], [13.675, 9.651, 2.905], [7.85, 9.143, 1.157], [12.608, 14.831, 10.651], [13.715, 12.338, 6.25], [0.718, 13.451, 8.014], [8.261, 0.611, 0.742], [2.026, 12.278, 1.52], [2.915, 6.678, 9.361], [10.119, 10.609, 5.006], [2.961, 10.949, 13.638], [5.907, 11.14, 0.938], [8.323, 3.065, 7.621], [5.257, 10.126, 3.822], [9.844, 12.387, 11.505], [12.279, 3.777, 5.283], [12.656, 9.314, 12.195], [11.249, 3.413, 13.027], [6.169, 6.465, 3.624], [1.261, 7.441, 5.26], [10.683, 12.684, 1.529], [5.351, 3.617, 6.504], [5.269, 4.59, 11.137], [9.33, 4.753, 5.542], [5.808, 9.211, 11.636], [2.207, 1.639, 1.822], [9.409, 10.051, 8.757], [0.15, 7.997, 11.339], [2.777, 9.007, 2.107], [9.229, 10.066, 13.766], [5.417, 1.583, 4.073], [4.791, 6.268, 6.015], [2.264, 10.457, 7.593], [14.551, 5.001, 8.531], [11.109, 2.697, 2.0], [10.35, 6.869, 3.366], [13.481, 14.54, 4.455], [7.348, 6.486, 8.998], [10.856, 2.604, 8.934], [13.568, 14.841, 0.354], [13.805, 4.63, 1.232], [7.155, 12.3, 13.538], [1.165, 8.131, 14.884], [5.184, 2.728, 14.798]]}}, "structure_relaxed_by_dft": {"cubic_cell_side_angstrom": 15.029, "positions_angstrom": {"Ge": [[4.333, 6.886, 1.792], [4.255, 4.849, 13.595], [3.435, 13.414, 12.742], [5.364, 8.035, 9.268], [10.606, 5.874, 14.282], [13.242, 12.967, 2.369], [4.698, 12.78, 4.192], [10.092, 5.14, 1.563], [1.232, 5.652, 0.61], [1.106, 14.645, 0.516]], "Sb": [[14.745, 12.665, 11.242], [12.101, 5.533, 7.652], [8.425, 2.332, 3.094], [7.972, 2.979, 14.197], [9.73, 4.294, 11.026], [7.12, 0.362, 6.454], [8.519, 12.785, 3.524], [13.297, 7.173, 4.183], [13.887, 5.401, 11.241], [3.049, 2.904, 8.665], [7.749, 12.055, 9.717], [14.66, 2.23, 2.761], [14.41, 0.865, 8.413], [8.308, 8.424, 6.928], [10.71, 9.824, 2.313], [0.969, 10.436, 4.998], [0.818, 8.102, 7.993], [8.55, 8.251, 11.475], [5.286, 1.71, 11.98], [11.416, 12.904, 9.19]], "Se": [[7.832, 1.451, 11.884], [5.276, 14.346, 13.845], [8.432, 6.328, 13.386], [2.848, 5.1, 2.277], [8.69, 14.166, 8.587], [5.028, 6.911, 14.512], [5.911, 13.039, 6.242], [13.333, 10.958, 9.805], [1.531, 14.833, 13.192], [7.778, 4.642, 1.596]], "Te": [[1.721, 1.547, 6.439], [5.482, 14.428, 2.381], [0.647, 3.727, 5.086], [9.553, 0.076, 4.918], [12.399, 7.711, 14.689], [1.02, 1.832, 10.453], [13.542, 11.62, 13.718], [11.416, 6.68, 10.587], [12.337, 8.241, 6.632], [2.047, 13.249, 4.205], [5.791, 9.747, 7.336], [2.215, 10.619, 10.956], [1.691, 4.394, 13.392], [3.58, 13.161, 10.085], [4.903, 0.768, 9.094], [13.586, 9.734, 2.896], [7.757, 8.982, 0.848], [12.802, 14.894, 10.786], [13.743, 12.37, 6.372], [0.757, 13.363, 8.134], [8.207, 0.663, 0.764], [1.835, 12.337, 1.538], [3.013, 6.761, 9.325], [9.962, 10.734, 4.931], [3.042, 10.994, 13.619], [6.415, 11.459, 1.187], [8.703, 3.003, 7.761], [5.434, 10.271, 3.819], [9.861, 12.566, 11.591], [12.413, 3.902, 5.35], [12.723, 9.364, 12.241], [11.316, 3.537, 13.236], [6.16, 6.843, 3.72], [1.191, 7.419, 5.257], [10.587, 12.78, 1.494], [5.663, 3.691, 6.544], [5.208, 4.541, 11.195], [9.627, 4.74, 5.635], [5.872, 9.11, 11.596], [2.194, 1.52, 1.885], [9.668, 10.07, 8.809], [0.093, 7.955, 11.522], [3.024, 9.146, 2.084], [9.19, 10.2, 13.654], [5.437, 1.683, 4.294], [4.51, 6.078, 5.782], [2.503, 10.494, 7.377], [14.839, 5.127, 8.543], [11.151, 2.844, 2.084], [10.309, 6.961, 3.425], [13.398, 14.535, 4.645], [7.387, 6.411, 8.868], [11.098, 2.609, 9.198], [13.554, 14.977, 0.506], [13.977, 4.701, 1.438], [7.161, 12.424, 13.521], [1.164, 8.199, 0.137], [5.181, 2.796, 14.927]]}}, "run_times": ["melt and quench on a learned NEP in LAMMPS, and an anneal on PET-MAD-S 1.6, 6 runs (98 to 102 atoms): 907 to 1,454 s each on 4 vCPUs (AMD EPYC).", "r²SCAN+rVV10 relaxation in VASP, 6 runs (98 to 102 atoms): 782 to 2,384 s each on 16 vCPUs (AMD EPYC, Intel Xeon).", "r²SCAN response to a field in VASP, 2 runs (98 to 102 atoms): 2,359 to 2,889 s each on 16 vCPUs (Intel Xeon).", "r²SCAN+rVV10 elastic constants in VASP, 6 runs (98 to 102 atoms): 784 to 1,094 s each on 16 vCPUs (AMD EPYC, Intel Xeon).", "HSE06 levels in VASP, 4 runs (98 to 102 atoms): 102 to 276 s each on 16 vCPUs (AMD EPYC).", "r²SCAN optical spectrum in VASP, 4 runs (98 to 102 atoms): 491 to 978 s each on 16 vCPUs (AMD EPYC, Intel Xeon).", "r²SCAN response to a field in VASP, with no result, 2 runs: 73 to 133 s each on 16 vCPUs (AMD EPYC, Intel Xeon).", "r²SCAN+rVV10 force constants in VASP (102 atoms): 822 s on 16 vCPUs (AMD EPYC)."]}